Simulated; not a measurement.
{"film": "amorphous In–Ga oxide (In:Ga = 3:1)", "defect": "one Cl in place of an O", "method": "Plane-wave PAW DFT in our DFT code, at the one k-point (¼, ¼, ¼) and at the film's own fixed lattice. r²SCAN found the structures, with the middle of a smooth cutoff at 330 eV in the searches and then at 540 eV. HSE06, DD-PBE0 and HISS are single points at those structures, at 510 eV. DD-PBE0 has 1/ε∞ = 0.255 of exact exchange, by the film's calculated ε∞, and HISS is a double range-separated hybrid. An even number of electrons was relaxed without spin, and then tested for a lower magnetic state in r²SCAN, but not in the hybrids. \"HSE06, relaxed\" is no single point, but has each structure converged again in HSE06. At each charge DFT relaxed starting structures about the site. Where a first round of those gave a form of the wanted sort, with an even number of electrons, a learned potential proposed more. The lowest form of that sort was taken, which needn't be the lowest in the cell. Where hops were searched, it then settled, step by step, into any lower minimum that it reaches with its charge kept, either over less than 0.2 eV or, if that minimum is no hop away, by a way no higher than its lowest hop. The film wasn't annealed about it. At +1 it's the ion Cl⁻ at the chosen O's site, or within 2.5 Å of it. At −1, r²SCAN searched for a form that traps two further electrons on metals, of which one lies within 4.2 Å of that site or of the ion. Where there is none, or the level (+1/−1) lies over the conduction edge, it's a shallow donor as far as this search shows, and any such trap is at most metastable. Its starts had the ion at or beside its site, so that form and level are for an ion that has had no time to diffuse away. Parting into a neutral vacancy and a distant ion is often lower, and is estimated apart, where both were calculated. That adds the vacancy's formation energy to that of the added ion that is its cell's lowest in r²SCAN, with no interaction or barrier. Charge 0 wasn't searched, since all three traps of one electron that we tested gave it to the band in a larger cell. A formation energy has the Fermi level at the same method's conduction edge, counts Cl from ½Cl₂ and O from ½O₂ at rest, and has Kumagai and Oba's correction for a charge's images. A level (q/q′) is the Fermi level at which those charges' lowest forms tie. Unless they say otherwise, levels are counted from the same method's conduction edge in the perfect cell, with its atoms at rest, so a positive one is in the band. The valence edge is that cell's highest filled level, and a level under it means that the holes would rather be in the band. Two charges' forms may lie at different places, and what is calculated from both then includes the energy of that move. A site that has no such form, as one that traps nothing, has no value. Two sites that lead to one form count once. Each quantity is over the sites that have it in all the methods shown, if there are at least four, and a method that lacks over a fifth of its sites isn't shown. Any groups are by the metals about the defect's anion, or for a level or a filling about the O that was taken out.", "film's_making": "The film is modelled by 8 cubic, periodic and stoichiometric cells of 180 atoms, with no surface and no hydrogen of their own. A learned potential cooled each from a melt, at 10 K/ps from 1,900 to 700 K, at no pressure. r²SCAN relaxed the cells to zero pressure, though a cube keeps a shear stress of about 1 GPa, and aged them: it put a vacancy (neutral, and +2) or a proton at each O, or a hydride beside each metal atom, relaxed, undid that and relaxed again, and kept any form that was over 0.04 eV lower with no O–O or metal–metal bond. A wider search can still find lower ones. A sputtered or ALD film isn't made so, and its structure may differ.", "known_errors": {"levels": "At 30 sites of ten such defects in three compositions, r²SCAN's search was repeated with up to twice the starts and other random shakes. Of their 55 forms, 51 kept their energy within 0.05 eV. The other four differed by 0.3 to 0.5 eV (20 to 35% of r²SCAN's mean gap), two each way, so a search can miss a lower form. The two that fell were among the five traps beside F or Cl, so the level (+1/−1) may well be too high, there by 0.15 eV. In cells four times as large, relaxed again in r²SCAN at the lower cutoff and with no new search, 55 formation energies moved by 0.13 eV, and 39 levels by 0.12 (root mean squares; both about 9% of that gap). Those of charged added O, of two holes and of two trapped electrons moved by up to 0.5. At the same structures, 16 r²SCAN levels differed in VASP by 0.04 eV, and 47 formation energies by 0.08 (root mean squares; 3 and 6% of that gap). At 15 sites this defect's formation energy at +1 was higher there, by 0.13 eV (9%) on average, for a reason that we haven't traced. From each method's conduction edge, 27 two-electron levels of added O, and of N, F or Cl in an O's place, lay on average 0.60 eV higher in r²SCAN than in the RPA with G₀W₀'s edge, and 0.42 higher in HSE06 (20 and 14% of G₀W₀'s gap). DD-PBE0's and HISS's differed from the RPA's by 2 and 4% of it (root mean squares)."}, "lab_check": {"levels": "No energy or level of this defect in an amorphous film was compared with a measurement, so those and their trends with composition are unchecked. In crystals, the enthalpies of making ZnCl₂, GaCl₃ and InCl₃ from their metals' oxides and Cl₂, with O₂ given off, were compared with measured ones, at 298 K and with r²SCAN's harmonic modes. HSE06's were 0.06 eV off for each Cl (a root mean square; 25% of these small enthalpies), within our bar of 0.2 eV, r²SCAN's 28%, DD-PBE0's 24% and HISS's 9%. HSE06's changes between metals were off by 12% of the measured changes, within our bar of 50%. None has dispersion, which would lower these open crystals, so errors may cancel there. HSE06's gap of amorphous InGaZnO₄ is 21% under measured ones, and DD-PBE0's and HISS's are 8 to 9% over."}, "density_g/cm³": 6.51, "sites": "8 in 8 cells, each an O that was chosen at random, apart from its cell's others", "of_which_had_their_hops_searched,_and_so_could_settle_lower": 8, "mean_gap_eV": {"r²SCAN": 1.3, "HSE06": 2.27, "DD-PBE0": 3.01, "HISS": 3.22, "HSE06, relaxed": 2.33}, "sites_with_a_form_from_r²SCAN's_search,_by_charge": {"+1": 8, "−1": 6}, "sites_with_no_trap_for_further_electrons_at_the_defect_in_r²SCAN,_which_alone_searched_them": 2, "sites_with_both_even_charges,_by_the_stablest_at_the_conduction_edge": {"r²SCAN": {"+1": 6}, "HSE06": {"+1": 6}, "DD-PBE0": {"+1": 6}, "HISS": {"+1": 6}, "HSE06, relaxed": {"+1": 6}}, "the level (+1/−1) from the conduction edge, in eV": {"sites": 6, "mean": {"r²SCAN": 1.02, "HSE06": 0.9, "DD-PBE0": 0.58, "HISS": 0.63, "HSE06, relaxed": 0.87}, "standard_deviation": {"r²SCAN": 0.46, "HSE06": 0.47, "DD-PBE0": 0.47, "HISS": 0.5, "HSE06, relaxed": 0.47}, "least": {"r²SCAN": 0.62, "HSE06": 0.48, "DD-PBE0": 0.15, "HISS": 0.12, "HSE06, relaxed": 0.45}, "most": {"r²SCAN": 1.82, "HSE06": 1.72, "DD-PBE0": 1.41, "HISS": 1.46, "HSE06, relaxed": 1.67}, "note": "It leaves out the 2 at which r²SCAN found no trap. At 5 of the 6 the trap is shallow in r²SCAN, and a larger cell may not hold it."}, "the formation energy at charge +1, in eV": {"sites": 7, "mean": {"r²SCAN": 1.69, "HSE06": 1.89, "DD-PBE0": 2.21, "HISS": 2.3, "HSE06, relaxed": 1.92}, "standard_deviation": {"r²SCAN": 0.27, "HSE06": 0.29, "DD-PBE0": 0.3, "HISS": 0.34, "HSE06, relaxed": 0.3}, "least": {"r²SCAN": 1.17, "HSE06": 1.36, "DD-PBE0": 1.67, "HISS": 1.77, "HSE06, relaxed": 1.41}, "most": {"r²SCAN": 1.99, "HSE06": 2.25, "DD-PBE0": 2.57, "HISS": 2.79, "HSE06, relaxed": 2.28}, "note": "At 2 of the 8 sites r²SCAN found no trap for further electrons at the defect."}, "the formation energy at charge −1, in eV": {"sites": 6, "mean": {"r²SCAN": 3.83, "HSE06": 3.79, "DD-PBE0": 3.46, "HISS": 3.65, "HSE06, relaxed": 3.73}, "standard_deviation": {"r²SCAN": 0.85, "HSE06": 0.87, "DD-PBE0": 0.88, "HISS": 0.96, "HSE06, relaxed": 0.86}, "least": {"r²SCAN": 2.97, "HSE06": 2.88, "DD-PBE0": 2.54, "HISS": 2.55, "HSE06, relaxed": 2.83}, "most": {"r²SCAN": 5.33, "HSE06": 5.31, "DD-PBE0": 4.98, "HISS": 5.25, "HSE06, relaxed": 5.26}, "note": "Those that have it needn't be typical. At 2 of the 8 sites r²SCAN found no trap for further electrons at the defect. At 5 of the 6 the trap is shallow in r²SCAN, and a larger cell may not hold it."}, "the Fermi level at which the ion at charge +1 would take two electrons and part into a neutral vacancy and a distant ion, from the conduction edge, in eV": {"sites": 6, "mean": {"r²SCAN": 1.01, "HSE06": 0.91, "DD-PBE0": 0.59, "HISS": 0.66}, "standard_deviation": {"r²SCAN": 0.21, "HSE06": 0.24, "DD-PBE0": 0.25, "HISS": 0.36}, "least": {"r²SCAN": 0.65, "HSE06": 0.54, "DD-PBE0": 0.22, "HISS": 0.17}, "most": {"r²SCAN": 1.19, "HSE06": 1.11, "DD-PBE0": 0.81, "HISS": 0.97}, "note": "Those that have it needn't be typical. At 3 of the 6 the vacancy is shallow in r²SCAN."}, "the energy of filling the same site's vacancy from ½Cl₂, from charge 0 to +1, with electrons at the conduction edge, in eV": {"sites": 6, "mean": {"r²SCAN": -2.14, "HSE06": -1.8, "DD-PBE0": -1.52, "HISS": -1.93}, "standard_deviation": {"r²SCAN": 0.36, "HSE06": 0.39, "DD-PBE0": 0.39, "HISS": 0.49}, "least": {"r²SCAN": -2.51, "HSE06": -2.13, "DD-PBE0": -1.85, "HISS": -2.44}, "most": {"r²SCAN": -1.51, "HSE06": -1.07, "DD-PBE0": -0.78, "HISS": -1.08}, "note": "Those that have it needn't be typical."}, "the energy of filling the same site's vacancy from ½Cl₂, from charge +2 to +1, with electrons at the conduction edge, in eV": {"sites": 6, "mean": {"r²SCAN": -0.92, "HSE06": -0.77, "DD-PBE0": -1.12, "HISS": -1.43, "HSE06, relaxed": -0.79}, "standard_deviation": {"r²SCAN": 0.51, "HSE06": 0.56, "DD-PBE0": 0.56, "HISS": 0.72, "HSE06, relaxed": 0.55}, "least": {"r²SCAN": -1.68, "HSE06": -1.5, "DD-PBE0": -1.85, "HISS": -2.06, "HSE06, relaxed": -1.52}, "most": {"r²SCAN": -0.27, "HSE06": 0.08, "DD-PBE0": -0.25, "HISS": -0.19, "HSE06, relaxed": 0.05}, "note": "Those that have it needn't be typical."}}